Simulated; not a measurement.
{"film": "amorphous InGaZnO₄ (cooled at 3 K/ps)", "defect": "one added H", "method": "Plane-wave PAW DFT in VASP 6.6.1, with the potentials In_d, Ga_d_GW, Zn, O and H, at 450 eV, in a periodic amorphous cell of about 72 metal atoms, made self-consistent at the one k-point (¼, ¼, ¼). Each run begins with a rough one in PBEsol, which in a charged cell gives a BRMIX warning, as it starts from neutral atoms. Every run is a single point at a structure that r²SCAN relaxed in our DFT code, in a cell that a learned potential had quenched. A defect's structure is a minimum from a search about one site. It needn't be the lowest there, nor its charge the stable one. The cell has one defect for about 100 O, and a uniform background cancels any charge. Its O are matched to the perfect film's by the least movement, which also names any vacant site, and a distance from the defect is from the nearest of that site and its H. r²SCAN and LAK are meta-GGAs, and HSE06 is a screened hybrid. A shift is a core electron's binding energy, as XPS sees it, less its element's mean in the perfect cell. An initial-state shift has no hole, and is that of the depth of r²SCAN's 1s level, for the metals too. A shift with the hole comes from the cost in total energy of taking an electron from one atom's O 1s, In 3d, Ga 2p or Zn 2p shell and out of the cell, while the valence electrons relax, without spin, and the atoms and the other core electrons are held. That cost less the 1s level's depth is set against its mean over eight O, or two atoms of that metal, drawn at random from the perfect cell, and the difference is added to the initial-state shift. A defect's cell is aligned with the perfect one on the levels of the half of the atoms that lie furthest from the defect. The atoms described are any hydroxyl's O, the nearest metal to any H on metal and, where electrons are trapped, the nearby metal or pair of metals whose spheres gain most s electrons in r²SCAN. Beside an H, those must also match the metals that hold the electrons in our DFT code. If that leaves no O or no metal, the most changed one is added, which is that within 4 Å whose 1s level the defect moves most, up or down. In, Ga and Zn count as bonded to O within 2.65, 2.35 and 2.5 Å, and to H within 2.45, 2.2 and 2.25, and H to O within 1.3.", "film's_making": "The film is modelled by 8 cubic, periodic and stoichiometric cells of 168 atoms, with no surface and no hydrogen of their own. A learned potential cooled each from a melt, at 3 K/ps from 1,900 to 700 K, at no pressure. r²SCAN relaxed the cells to zero pressure, though a cube keeps a shear stress of about 1 GPa, and aged them: it put a vacancy (neutral, and +2) or a proton at each O, or a hydride beside each metal atom, relaxed, undid that and relaxed again, and kept any form that was over 0.04 eV lower with no O–O or metal–metal bond. A wider search can still find lower ones. A sputtered or ALD film isn't made so, and its structure may differ.", "known_errors": "An initial-state shift can have the wrong sign beside a defect: in our first 450 or so defects, r²SCAN's hole added 0.4 to 1.0 eV at a hydroxyl, and took 0.3 to 1.0 eV from a metal with trapped electrons, 0.2 ± 0.1 from a hydride's metal and 0.1 ± 0.2 from an O beside a vacancy. Beside a charged defect that was alone, with no free carriers, the shifts would be roughly 0.2 eV higher for each positive charge and lower for each negative one, which can be 100% of them, and that isn't added. The few drawn atoms leave the zero of the shifts with a hole unsure by about 0.04 eV, or 8% of a shift of 0.5 eV. In five defects' cells, a cutoff of 600 eV or four k-points moved r²SCAN's shifts by at most 0.01 eV, or 2% of their mean size. Between gases, such shifts were within about 5% of those of PySCF with all electrons, though each metal had only two or three gases. No larger cell was tried, and no second code has repeated a film.", "lab_check": "Against hydroxyls' measured O 1s shifts in eight crystalline hydroxides and oxyhydroxides, r²SCAN's were 14% (0.16 eV) off on average, mostly too small, which passes our bar of 25%. LAK's and HSE06's were 12% off. In amorphous InGaZnO₄, ZnGa₂O₄ and ZnAl₂O₄, seven separations of O 1s from a metal's line, less the same in that metal's own oxide, were 92% (0.23 eV) off in r²SCAN, which misses that bar, though the sources themselves scatter by 0.1 to 0.3 eV. The shifts of metal–metal bonds in GaSe and InSe had the right sign and were 33% too small, but are too few for a test. No shift at a vacancy or a hydride was checked.", "series": "XPS shifts: added H atoms in amorphous InGaZnO₄ (cooled at 3 K/ps)", "cell": {"name": "cell 1, site 120", "atoms_with_no_defect": "In24 Ga24 Zn24 O96", "side_Å": 12.86, "film's_density_g/cm³": 5.88}, "charge": "−1", "hydrogen_is": "H on metal", "atoms_within_4_Å_of_the_defect_or_described_below,_by_their_numbers_in_this_cell,_xyz_in_Å": "H 168: 0.00 0.00 0.00; Zn 62: 1.61 0.77 -0.38; In 1: -1.01 -1.69 -0.40; O 103: 1.91 -0.48 1.27; In 14: 0.05 -0.58 2.29; O 107: -2.26 -0.57 0.90; O 119: -1.83 -0.18 -1.73; O 133: 1.26 0.24 -2.24; Ga 27: -0.49 0.75 -2.58; Ga 40: -2.62 0.76 -0.32; O 134: 0.06 -2.53 1.41; O 117: 1.52 2.56 0.33; Zn 54: 1.84 -2.34 0.46; O 86: -0.48 1.35 2.70; O 93: 0.63 -2.71 -1.28; O 120: -2.14 2.36 0.49; In 11: -0.20 2.93 1.44; O 157: -0.81 2.48 -2.09; Zn 64: 1.76 -1.69 -2.65; O 162: 3.12 -1.84 -1.20; O 141: 3.79 0.90 -0.25", "about_this_form": ["This form came from a search for H on metal, which usually isn't the lowest at this charge: in r²SCAN a hydroxyl beside a metal–metal bond is often lower."], "atoms": [{"line": "O 1s of atom 107", "is": "the most changed O within 4 Å", "neighbours_(and_how_many_O_each_metal_has)": "Ga at 1.84 Å (4 O), In at 2.10 Å (6 O), In at 2.12 Å (5 O)", "from_the_defect_Å": 2.5, "in_the_perfect_film": "Ga at 1.87 Å (4 O), In at 2.12 Å (6 O), In at 2.14 Å (6 O), In at 2.40 Å (6 O)", "moved_from_there_Å": 0.34, "initial-state_shift_in_r²SCAN_eV": -0.27, "of_which_the_change_from_the_perfect_film_eV": -0.48, "shift_with_the_hole_eV": {"r²SCAN": -0.31, "LAK": -0.31, "HSE06": -0.3}}, {"line": "Zn 2p of atom 62", "is": "the nearest metal to an H on metal", "neighbours": "O at 1.93, 1.97, 2.09 and 2.19 Å; H at 1.82 Å; nearest metal In at 2.95 Å", "from_the_defect_Å": 1.82, "in_the_perfect_film": "O at 1.89, 1.90, 2.03 and 2.06 Å; nearest metal In at 2.89 Å", "moved_from_there_Å": 0.34, "initial-state_shift_in_r²SCAN_eV": 0.03, "of_which_the_change_from_the_perfect_film_eV": -0.11, "shift_with_the_hole_eV": {"r²SCAN": -0.25, "LAK": -0.28, "HSE06": -0.29}}], "other_atoms_within_4_Å": {"columns": "the atom (and its neighbours), its distance from the defect in Å, its initial-state shift in r²SCAN, and the change in that from the perfect film, in eV", "rows": ["In 1 (5 O and 1 H, was 6 O) 2.01 0.07 -0.31", "O 103 (In2Zn2) 2.34 -0.25 -0.38", "In 14 (5 O and 1 H, was 6 O) 2.37 -0.31 -0.04", "O 119 (InGa2) 2.52 0.02 -0.20", "O 133 (GaZn3) 2.58 0.21 -0.21", "Ga 27 (4 O) 2.73 -0.36 -0.03", "Ga 40 (4 O) 2.75 -0.01 -0.18", "O 134 (In3Zn) 2.89 -0.29 -0.18", "O 117 (InZn2) 2.99 -0.44 -0.17", "Zn 54 (5 O) 3.01 -0.14 0.02", "O 86 (In2Zn) 3.06 -0.45 0.03", "O 93 (InGaZn2) 3.06 -0.06 -0.06", "O 120 (InGaZn2) 3.23 0.33 -0.05", "In 11 (5 O) 3.27 -0.22 0.01", "O 157 (InGaZn) 3.34 -0.34 -0.07", "Zn 64 (5 O) 3.60 -0.35 -0.12", "O 162 (InGaZn2) 3.81 -0.10 -0.07", "O 141 (InGaZn2) 3.90 0.23 -0.15"]}, "initial-state_shifts_in_r²SCAN_of_the_cell's_96_O": {"mean_change_from_the_perfect_film_of_the_12_within_4_Å_eV": -0.17, "greatest_eV": {"here": 0.82, "at_the_same_sites_in_the_perfect_film": 0.87}, "number_over_+0.8_eV": {"here": 1, "at_the_same_sites_in_the_perfect_film": 1}}, "rough_addition_to_the_shifts_beside_the_defect_if_it_were_alone,_with_no_background_or_free_carriers,_as_a_point_charge_in_the_film's_calculated_static_permittivity_eV": -0.2, "mean_seconds_for_one_hole_on_16_vCPUs,_with_the_last_two_starting_from_r²SCAN's_orbitals": {"the start in PBEsol": 268, "r²SCAN": 522, "LAK": 550, "HSE06": 2866}, "run_times": ["r²SCAN ground state, with core levels and field gradients, in VASP, 2 runs (168 to 169 atoms): 471 to 478 s each on 16 vCPUs (Intel Xeon).", "single points with a core hole in r²SCAN, then LAK, then HSE06, in VASP, 2 runs (169 atoms): 2,574 to 5,844 s each on 16 vCPUs (Intel Xeon).", "LAK ground state, with core levels and field gradients, in VASP (169 atoms): 1,111 s on 16 vCPUs (AMD EPYC).", "HSE06 ground state, with core levels and field gradients, in VASP (169 atoms): 3,917 s on 16 vCPUs (AMD EPYC)."]}